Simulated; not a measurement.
{"reaction": "AlH(NMe2)2 → AlH(NMe2) + NMe2", "what": "Loss of NMe2 from bis(dimethylamido)hydridoaluminium as a radical, in the gas", "ligands": {"NMe2": "dimethylamido"}, "about": "Each species is calculated as one uncharged molecule in vacuum, in its lowest form found, whatever its form in a real solid, liquid or vapour. Molecules are chosen to fill series, and some have never been made.", "series": ["Loss of NMe2 from MH(NMe2)2 as a radical, in the gas", "Loss of X from AlHX2 as a radical, in the gas", "Loss of NMe2 from Al(NMe2)2Z as a radical, in the gas", "Loss of NMe2 from Al(NMe2)ₙH₃₋ₙ as a radical, in the gas"], "method": {"program": "The DFT code, in Gaussian basis sets, with all electrons and scalar relativity (X2C).", "structures": "Shapes, conformers and spins were searched with the learned potential OrbMol-v2. The lowest few of each spin were then relaxed in PBE0-D3(BJ), which also gave the harmonic vibrations. That used x2c-TZVPPall on C and H, and the energies' basis on other atoms.", "energies": "Single points on those structures, each with a search for lower electronic states, in x2c-TZVPPall (quadruple zeta from K on) with added diffuse functions, and with no counterpoise correction. Open shells are unrestricted, and so is a singlet where that lowers it. Each species has the spin that is lowest in ωB97M-V, which is the main method. ωB97M(2) is a double hybrid.", "CCSD(T)": "On restricted Hartree–Fock orbitals, in x2c-TZVPPall, plus MP2's change on going to x2c-QZVPPall with added diffuse functions. Hf to Hg instead have cc-pwCVTZ-PP and cc-pwCVQZ-PP, with core potentials. The valence is correlated, with any shells just under it, and the rest is frozen. It isn't extrapolated to a complete basis.", "thermal_terms": "An ideal gas at 1 bar, of rigid rotors with PBE0-D3(BJ)'s unscaled harmonic vibrations. The entropy of modes under about 100 cm⁻¹ is damped by Grimme's formula. Only one conformer counts, so entropies and free energies of floppy molecules are rough. All the methods share these terms, and the spin–orbit shift.", "charges_and_bond_orders": "Intrinsic charges and spin populations come from the DFT code's own form of intrinsic atomic orbitals, and bond orders are Wiberg–Mayer indices in similar orbitals.", "spin_orbit_coupling": "Only degenerate radicals' first-order lowering is counted, from their PBE0 orbitals, or for a free atom from the DFT code's built-in PBE atom."}, "check_against_measurements": "This reaction counts as unchecked, as the check had too few cases like it. On 36 measured main-group bond enthalpies (nearly all to H, halogens or alkyls, and none of them to Ga or In), ωB97M-V is off by a mean of 10 kJ/mol (3.1%), and passes the marks that were set beforehand.", "check_of_the_search": "Of 139 random reactions that were searched again, with 2.5 times the effort and other random starts, 0 of 263 species and 2 of 32 saddles came out over 4 kJ/mol lower. The largest fall in a barrier was 41 kJ/mol (13%). The reaction enthalpies moved by a mean of 0.1 kJ/mol (0.04%). That leaves out 1 whose repeat hadn't ended.", "products_less_reactants": {"enthalpy_at_298_K_kJ_per_mol": {"ωB97M-V": 390.7, "PBE0-D3(BJ)": 360.0, "r²SCAN-D4": 350.2, "ωB97M(2)": 387.5, "CCSD(T)": 386.0}, "agreement": "The 5 values agree on its sign. They span 40 kJ/mol, or 10% of ωB97M-V's.", "its_parts_kJ_per_mol": {"ωB97M-V electronic energy": 404.8, "spin–orbit shift": 0.0, "PBE0-D3(BJ) zero-point energy": -16.7, "heating to 298 K": 2.6}, "PBE0-D3(BJ)_entropy_at_298_K_J_per_mol_K": 189, "ωB97M-V_Gibbs_energy_at_1_bar_kJ_per_mol": {"298 K": 334, "500 K": 295, "700 K": 256}, "D3(BJ)_dispersion's_part_of_PBE0's_value_kJ_per_mol": 9.8}, "the_broken_bond_in_PBE0-D3(BJ)": {"ligand": "NMe2", "distances_Å": {"Al–N": 1.777}, "bond_order": 0.9, "relaxed_force_constant_N_per_m": 376, "ligand's_intrinsic_charge_e": -0.39, "ligand's_Bader_charge_e": -0.8, "electronic_energy_to_part_the_unrelaxed_fragments_kJ_per_mol": 379, "their_relaxation_afterwards_kJ_per_mol": {"the rest": -4, "the ligand": -1}}, "ceilings_on_the_rate": {"method": "A rough ceiling, as no path was searched: the equilibrium constant, times the rate at which the two products would rejoin if every collision of hard spheres 5 Å across did so, and at most kT/h. A barrier to rejoining, a change of spin or the need to line up makes the real rate lower, perhaps by powers of ten. It's the forward rate alone, in the high-pressure limit, so a small molecule at a reactor's pressure can be far slower, and a surface far faster. The rates aren't checked against measurements, and an error of 10 kJ/mol changes one 8-fold at 300 °C. The methods share their entropies, whose error can be tenfold too, and isn't in the spread.", "200 °C": {"log10_of_the_rate_per_s": {"ωB97M-V": -23.3, "PBE0-D3(BJ)": -19.9, "r²SCAN-D4": -18.8, "ωB97M(2)": -22.9, "CCSD(T)": -22.8}, "spread_across_methods_in_powers_of_ten": 4.5, "in_ωB97M-V": {"set_by": "the products' parting", "ΔH_kJ_per_mol": 390, "log10_of_the_prefactor_of_exp(−ΔH/RT)_per_s": 19.7}}, "300 °C": {"log10_of_the_rate_per_s": {"ωB97M-V": -15.8, "PBE0-D3(BJ)": -13.0, "r²SCAN-D4": -12.1, "ωB97M(2)": -15.5, "CCSD(T)": -15.3}, "spread_across_methods_in_powers_of_ten": 3.7, "in_ωB97M-V": {"set_by": "the products' parting", "ΔH_kJ_per_mol": 389, "log10_of_the_prefactor_of_exp(−ΔH/RT)_per_s": 19.7}}, "400 °C": {"log10_of_the_rate_per_s": {"ωB97M-V": -10.5, "PBE0-D3(BJ)": -8.1, "r²SCAN-D4": -7.4, "ωB97M(2)": -10.3, "CCSD(T)": -10.1}, "spread_across_methods_in_powers_of_ten": 3.1, "in_ωB97M-V": {"set_by": "the products' parting", "ΔH_kJ_per_mol": 388, "log10_of_the_prefactor_of_exp(−ΔH/RT)_per_s": 19.6}}}, "species": [{"species": "AlH(NMe2)2", "name": "bis(dimethylamido)hydridoaluminium", "formula": "C4H13AlN2", "spin": "singlet", "starts_relaxed": {"by the learned potential": 32, "by DFT, until clearly higher": 1}, "in_PBE0-D3(BJ)": {"bonds_to_the_centre": [{"ligand": "H", "count": 1, "distances_Å": {"Al–H": 1.58}, "bond_order": 0.91, "relaxed_force_constant_N_per_m": 214, "ligand's_intrinsic_charge_e": -0.23}, {"ligand": "NMe2", "count": 2, "distances_Å": {"Al–N": 1.777}, "bond_order": 0.9, "relaxed_force_constant_N_per_m": 376, "ligand's_intrinsic_charge_e": -0.39}], "angles_degrees": {"H–Al–N": [119], "N–Al–N": [123]}, "centre's_charge_e": {"intrinsic": 1.0, "Bader": 2.35}, "dipole_moment_D": 0.84, "highest_filled_level_eV": -5.97, "orbital_gap_eV": 5.71, "zero_point_energy_kJ_per_mol": 450.6, "entropy_at_298_K_J_per_mol_K": 410, "strongest_harmonic_infrared_bands_[cm⁻¹,km/mol]": [[731, 175], [1027, 252], [1227, 154], [2973, 430], [3005, 204]], "atoms_Å": "Al 0.000 0.000 0.000; H -1.518 -0.389 0.204; C -0.175 2.227 1.701; N 0.588 1.524 0.698; C 1.805 2.216 0.363; H 0.378 2.317 2.647; H -0.428 3.245 1.375; H -1.111 1.706 1.915; H 2.323 1.726 -0.463; H 1.599 3.250 0.052; H 2.501 2.269 1.213; C 2.486 -1.117 -0.934; N 1.047 -1.104 -0.918; C 0.487 -2.141 -1.749; H 2.896 -0.393 -0.229; H 2.876 -2.105 -0.651; H 2.893 -0.886 -1.930; H 0.832 -3.138 -1.439; H -0.605 -2.138 -1.695; H 0.767 -2.015 -2.805"}}, {"species": "AlH(NMe2)", "name": "(dimethylamido)hydridoaluminium", "formula": "C2H7AlN", "spin": "doublet", "⟨S²⟩_in_ωB97M-V": 0.752, "starts_relaxed": {"by the learned potential": 24, "by DFT, until clearly higher": 1}, "in_PBE0-D3(BJ)": {"bonds_to_the_centre": [{"ligand": "H", "count": 1, "distances_Å": {"Al–H": 1.605}, "bond_order": 0.92, "relaxed_force_constant_N_per_m": 185, "ligand's_intrinsic_charge_e": -0.21}, {"ligand": "NMe2", "count": 1, "distances_Å": {"Al–N": 1.78}, "bond_order": 1.0, "relaxed_force_constant_N_per_m": 368, "ligand's_intrinsic_charge_e": -0.35}], "angles_degrees": {"H–Al–N": [115]}, "centre's_charge_e": {"intrinsic": 0.56, "Bader": 1.5}, "centre's_intrinsic_spin_population": 0.89, "dipole_moment_D": 0.95, "highest_filled_level_eV": -5.49, "orbital_gap_eV": 3.44, "zero_point_energy_kJ_per_mol": 231.1, "entropy_at_298_K_J_per_mol_K": 320, "strongest_harmonic_infrared_bands_[cm⁻¹,km/mol]": [[580, 86], [1019, 99], [1800, 202], [2983, 187], [3019, 86]], "atoms_Å": "Al 0.000 0.000 0.000; H -0.175 0.837 -1.358; C 2.050 -1.340 1.473; N 1.657 -0.567 0.320; C 2.768 -0.301 -0.564; H 2.815 -0.820 2.066; H 1.193 -1.526 2.124; H 2.469 -2.312 1.182; H 2.443 0.285 -1.427; H 3.215 -1.232 -0.938; H 3.562 0.261 -0.054"}}, {"species": "NMe2", "name": "dimethylaminyl radical", "formula": "C2H6N", "smiles": "C[N]C", "spin": "doublet", "⟨S²⟩_in_ωB97M-V": 0.754}], "run_times": ["search over shapes, conformers and spins, with the learned potential OrbMol-v2, 3 runs (9 to 20 atoms): 11 to 140 s each on 4 vCPUs (AMD EPYC).", "PBE0-D3(BJ) relaxations and vibrations, in the DFT code (20 atoms): 94 s on 8 vCPUs (AMD EPYC).", "single points in four functionals, with PBE0's charges and bond orders, in the DFT code (20 atoms): 68 s on 8 vCPUs (AMD EPYC).", "PBE0-D3(BJ) relaxations and vibrations, in the DFT code, 2 runs (9 to 11 atoms): 16 to 86 s each on 4 vCPUs (AMD EPYC).", "single points in four functionals, with PBE0's charges and bond orders, in the DFT code, 2 runs (9 to 11 atoms): 31 to 84 s each on 4 vCPUs (AMD EPYC).", "CCSD(T) in a triple-zeta basis, and MP2 in a quadruple-zeta one, in the DFT code (20 atoms): 227 s on 16 vCPUs (AMD EPYC).", "CCSD(T) in a triple-zeta basis, and MP2 in a quadruple-zeta one, in the DFT code, 2 runs (9 to 11 atoms): 28 to 98 s each on 8 vCPUs (AMD EPYC).", "PBE0-D3(BJ) single points of the two unrelaxed fragments, in the DFT code (11 atoms): 7 s on 4 vCPUs (AMD EPYC)."]}